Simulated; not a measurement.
{"formula": "Lu5Si3", "space_group": "P6_3/mcm", "property": "relaxed structure and ground state", "method": {"name": "AM05", "program": "VASP 6.6.1", "in_general": "The crystal is relaxed with density functional theory in VASP, a plane-wave PAW code, using AM05, a GGA functional, with spin. DFT starts from a learned potential's guess (PET-MAD or PET-OMat) where that lies near the starting structure, and from the starting structure too where the guess goes far. A few collinear magnetic orders are tried wherever a moment survives, and the relaxation keeps the starting symmetry unless such an order lowers it. All this is at 0 K, for perfectly ordered crystals, without zero-point energy, spin–orbit coupling, a Hubbard U or long-range dispersion forces. VASP gives the energies, forces and stresses, and our own optimiser moves the atoms and the cell, with the stress corrected for the finite cutoff."}, "structure": {"cell": {"a": 8.139, "c": 6.053}, "sites": [["Lu", "4d", "1/3", "2/3", 0], ["Lu", "6g", 0.2421, 0, 0.25], ["Si", "6g", 0.6043, 0, 0.25]], "relaxed_in": "AM05", "starting_structure": "a measured one from the Crystallography Open Database", "before_relaxation": {"space_group": "P6_3/mcm", "cell": {"a": 8.2, "c": 6.142}, "sites": [["Lu", "4d", "1/3", "2/3", 0], ["Lu", "6g", 0.2412, 0, 0.25], ["Si", "6g", 0.6045, 0, 0.25]]}}, "values": {"volume_Å3_per_atom": 21.7, "density_g_per_cm3": 9.17, "formation_energy_eV_per_atom": -0.739, "band_gap_eV": 0.0, "magnetic_order": "none"}, "measured": ["Measured at an unlisted temperature: a = 8.200 Å and c = 6.142 Å (Zeitschrift für Naturforschung B 59, 969, 2004; COD 7222809). The relaxed volume is 2.9% smaller. In the measured cell, the relaxed fractional coordinates put every atom within 0.01 Å of its measured place."], "notes_on_the_results": {"notes": ["Relaxed Lu₅Si₃: space group P6_3/mcm, 16 atoms in the primitive cell, 21.70 Å³ per atom, 9.17 g/cm³", "Neighbours: Lu1 has 6 Si at 2.92 Å and 8 Lu (2 at 3.03 and 6 at 3.50 Å). Lu2 has 5 Si (2 at 2.81, 1 at 2.95 and 2 at 3.27 Å) and 10 Lu (2 at 3.41, 4 at 3.50 and 4 at 3.61 Å). Si has 9 Lu at 2.81 to 3.27 Å. The shortest Si–Si distance is 3.47 Å.", "Formation energy: −0.739 eV per atom, from hcp Lu (space group P6_3/mmc) and Si (space group Fd-3m).", "Magnetism: no moments. No lower state came from starting with parallel spins.", "Band gap (AM05): none, so it is a metal. The density of states at the Fermi level, averaged over about 0.1 eV, is 0.54 per eV per atom."]}, "run_times": {"this_calculation": ["The learned potential PET-MAD, first guess at the structure, which DFT may not use (16 atoms): 11 s on 4 vCPUs (AMD EPYC).", "VASP, AM05 single point, 4 runs (16 atoms): from 45 s (96 k-points, light settings) to 2.2 min (175 k-points) on 32 vCPUs (AMD EPYC), summing to 6.4 min.", "The learned potential PET-OMat, finite-difference Hessian to precondition DFT's relaxation (16 atoms): 10 s on 4 vCPUs (AMD EPYC).", "VASP, AM05 relaxation (16 atoms, 80 k-points, 4 steps): 3.4 min on 32 vCPUs (AMD EPYC).", "VASP, AM05 single point with band energies (16 atoms, 175 k-points, bands at 64 k-points): 4.5 min on 32 vCPUs (AMD EPYC).", "Together these used 7.7 vCPU-hours."]}}